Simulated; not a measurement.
{"formula": "ScPdPtAl", "space_group": "F-43m", "property": "optical response and colour of a metal", "method": {"name": "r²SCAN", "program": "dft", "known_error": "In our tests on 21 metals, its reflectance near 633 nm missed the measured one by 4 percentage points in the median, but by 19 to 28 in copper, TiN and AuAl₂, and in an earlier test by 38 in VN."}, "notes": ["The spectrum is that of independent particles, without local fields or spin–orbit coupling. The free electrons' damping isn't calculated, but taken as 0.1 eV. The transitions between bands are smeared by 0.1 eV, and their lifetimes, which would smooth peaks and dips, are left out.", "A reflectance is a flat surface's at normal incidence, and the colour is that of its mirror reflection in daylight. They and ε are means over polarisations. The film is free-standing and has that mean ε, and the sunlight is AM1.5G. The sphere is far smaller than the wavelength, and a value for a range is a mean over photon energy. The dip is the lowest clear local minimum from 390 to 750 nm, and its place is only rough.", "The lowest plasmon is taken as the first energy at which ε₁ rises through zero with an ε₂ under 2, or under 5 if that zero is sharp. The strongest peak of energy loss can lie far higher. Over 8 eV ε₁ often grazes zero, so the plasmon can be many eV wide, and another zero could have counted. Its energy hasn't been tested against measurement."], "values": {"unscreened_plasma_energy_of_free_electrons_eV": 5.93, "lowest_plasmon_eV": 12.9, "interband_onset_eV": null, "reflectance_percent": {"450 nm": 34, "550 nm": 38, "633 nm": 66, "650 nm": 69}, "permittivity_at_633_nm": {"ε1": -7.2, "ε2": 6.2}, "dip_in_reflectance": {"wavelength_nm": 400, "reflectance_percent": 27}, "interband_ε2": {"0.5 eV": 59, "0.75 eV": 53, "1 eV": 26, "1.25 eV": 22, "1.5 eV": 13, "2 eV": 5.4, "3 eV": 5.8, "5 eV": 7.8}, "plasmonic_quality_−ε1/ε2_at_633_nm": 1.2, "colour_CIELAB": {"L*": 73, "a*": 15, "b*": 14, "C*": 21}, "sunlight_absorbed_by_an_opaque_piece_percent": 36, "daylight_through_a_10_nm_film_percent": 53, "absorption_of_a_small_sphere_in_water_um2_per_um3": {"400 to 700 nm": 29, "700 to 1350 nm": 4.4}, "mean_interband_ε2_from_800_to_2500_nm": 34}, "structure": {"cell": {"a": 6.341}, "sites": [["Sc", "4a", 0, 0, 0], ["Pd", "4c", 0.25, 0.25, 0.25], ["Pt", "4d", 0.75, 0.75, 0.75], ["Al", "4b", 0.5, 0.5, 0.5]], "relaxed_in": "r²SCAN", "starting_structure": "a calculated one from the Open Quantum Materials Database"}, "ground_state": {"method": "r²SCAN", "program": "dft", "energy_above_hull_meV_per_atom": 21, "magnetic_order": "none"}, "notes_on_the_results": {"notes": ["The mean ε₁ first rises through zero at 2.48 eV, but with an ε₂ of 7.0 that is too damped to count as a plasmon. The lowest zero that is sharp, or has little loss, is the plasmon at 12.90 eV.", "Up to 8 eV, the mean ε₂ of the transitions between bands has local peaks of 63 at 0.6 eV, 12 at 4.2 eV and 12 at 5.4 eV. It is already over 1 at 0.3 eV, the lowest energy that is looked at, so no onset is given. A clear window, in which it stays under 1 just above the plasmon, is looked for only where the plasmon lies under 5 eV.", "Between 0.5 and 5 eV, a small sphere of it in water absorbs with its most prominent peak at 2.13 eV, where its cross-section for each volume is 43 μm² per μm³ and ε is −3.4 + 5.4i. The sphere's plasmon needs ε₁ near −3.5 and a small ε₂."]}, "run_times": {"this_property": ["r²SCAN single point with independent-particle optics (4 atoms, 1,024 k-points, 61 bands, k·p interpolation between the k-points): 25 s on 4 vCPUs (AMD EPYC)."]}}